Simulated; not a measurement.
{"formula": "La2Zn6Ge3", "space_group": "P-62m", "property": "dilute substitutional solute", "of": {"solute": "Ga"}, "method": {"name": "r²SCAN supercell, relaxed in a fixed cell and corrected for its strain", "program": "dft", "known_error": "In pure non-magnetic metals, plain r²SCAN missed 22 measured heats of solution by 0.13 eV on average and up to 0.5, 32 changes of volume by 0.6 Å³ and up to 3.8, with transition metals' the worst, and 18 bindings with a vacancy by 0.07 eV and up to 0.2, and all three heats at saturation were 0.3 to 0.7 eV too high; no compound was checked."}, "notes": ["One atom of Ga took the place of one of Ge or Zn or La in a supercell of 66 atoms that repeats every 11.3 Å, and the atoms were relaxed in the fixed cell. Each of four unlike sites was calculated.", "An element's sites are numbered in the order in which the structure lists them."], "values": {"replaces": "Ge", "heat_of_solution_from_its_element_eV": -0.27, "chemical_potential_of_the_replaced_atom_for_that_heat_from_its_element_eV": -0.32, "heat_of_solution_at_saturation_eV": 0.09, "change_of_volume_Å3_per_solute_atom": 1.0}, "structure": {"cell": {"a": 7.673, "c": 4.136}, "sites": [["La", "2c", "1/3", "2/3", 0], ["Zn", "3f", 0.1873, 0, 0], ["Zn", "3g", 0.7111, 0, 0.5], ["Ge", "3g", 0.377, 0, 0.5]], "relaxed_in": "r²SCAN", "starting_structure": "a measured one from the Crystallography Open Database"}, "ground_state": {"method": "r²SCAN", "program": "dft", "energy_above_hull_meV_per_atom": 0, "magnetic_order": "none"}, "notes_on_the_results": {"notes": ["Its heat of solution on Ge is −0.27 eV, counted from α-Ga (space group Cmce), so dissolving it gives off heat. That is for the growth of the host that favours the solute most, with a chemical potential, counted from the element at 0 K, of −0.32 eV for Ge, in equilibrium with solid LaZn₃Ge from Alexandria. The heat would be 0.19 eV on Zn1, 0.30 eV on Zn2 and 1.36 eV on La, in the growth that favours each. So those differences needn't be site preferences. The Ga prefers the site of Ge to that of Zn1 by 0.51 eV where the host is grown poorest in Ge, the site of Ge to that of Zn1 by 0.20 eV where it is poorest in Zn, and the site of Ge to that of Zn1 by 0.24 eV where it is poorest in La. At saturation the heat on Ge is 0.09 eV, with chemical potentials, counted from the elements at 0 K, of −0.36 eV for Ga and −0.32 eV for Ge, in equilibrium with solid LaZn₁₃ from the Materials Project, solid LaZn₂Ga₂ from Alexandria and solid LaZn₃Ge from Alexandria. That heat depends on how stable solid LaZn₂Ga₂ and solid LaZn₃Ge really are, for which only a predicted structure was used. The higher the heat at saturation, the less dissolves.", "With the Ga on Ge, relaxing moves the nearest atoms: 5 Zn by 0.04 Å inwards on average. The Ga stays on the site, and as nearest neighbours has 5 Zn at 2.49 to 2.56 Å. By the cell's stress and the host's bulk modulus, each atom of Ga would swell the crystal by 1.0 Å³, or 5% of a mean atom's volume. This state has no moments, and no run started with one on the solute.", "On Zn1 the Ga would change the volume by +2.4 Å³, and has 6 Zn at 2.50 to 2.93 Å and 2 Ge at 2.56 Å. On Zn2 it would change the volume by +2.0 Å³, and has 3 Ge at 2.56 to 2.66 Å and 4 Zn at 2.87 Å. On La it would change the volume by −1.5 Å³, and has 6 Ge at 3.17 Å and 9 Zn at 3.18 to 3.40 Å.", "No site between the atoms was calculated. Each cell was relaxed again after the Ga had been pushed 0.3 Å off its place, so that no symmetry could hold it. That gained no more than 0.02 eV. A lower form may still have been missed. Zero-point motion and the entropy of vibrations are left out."]}, "run_times": {"this_property": ["Choice of a supercell: 2 s on 16 vCPUs (AMD EPYC).", "r²SCAN single point, 3 runs (11 atoms, 750 k-points): 47 to 55 s each on 4 vCPUs, summing to 2.5 min.", "r²SCAN single point, 4 runs (66 atoms, 5×5×5 k-mesh): 2.3 to 3.9 min each on 16 vCPUs (AMD EPYC), summing to 13 min.", "r²SCAN relaxation in a fixed cell, 12 runs (66 atoms, 3×3×3 k-mesh): from 57 s (4 steps) to 2.7 min (5 steps) on 16 vCPUs (AMD EPYC), summing to 21 min.", "Together these used 9.2 vCPU-hours.", "Its runs, timed or not, include those on the perfect crystal, but not any shared ones behind its elements' energies and its competing phases."]}}